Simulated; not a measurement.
{"material": "Cd(0001) on AlF₃(10−10) (rhombohedral trifluoride structure)", "family": "metal films on oxides and halides", "design": {"metal": "Cd(0001)", "substrate": "AlF3(10-10)"}, "interface": "Cd(0001) on AlF₃(10−10) (rhombohedral trifluoride structure)", "metal_structure": "hcp", "model": "A clean film on a clean face, at 0 K. It is strained to a common cell with at least six of its atoms to a layer, and never to a smaller one or a multiple of that, even where the two lattices match, so it usually meets the face at many different sites. The work of adhesion is the work to part them, or twice the metal's surface energy if that is less. The contact angle follows from it by the Young–Dupré equation.", "method": "r²SCAN+rVV10 with PAW at 450 eV, in the DFT code. The learned potential PET-MAD searched for the face's reconstruction and the film's placing, and DFT relaxed the lowest that it found, with the ceramic's lower half held and the film's outer layers rigid. There is no dipole correction. Each material's crystal and surface energy, and an insulator's band edges, were calculated once beforehand, and aren't among this design's timed runs.", "check_against_measurements": {"summary": "The work of adhesion was compared with published wetting, mostly read at second hand (Harding 1970, Ogino 1973, Li 1992, Gladkikh 2015, and others). Nearly all is of liquid drops, whose works were divided by 0.78, the median ratio of the liquids' measured tensions to the calculated surface energies. On 46 pairs, changes were 0.73 J/m² off, against 0.84 for predicting none, but changes of substrate alone were no better than predicting none, and Fe, Co and Ni on silica came out about 1 J/m² too low. So the least change is supported only for a change of metal. A single contact angle, fitted to all pairs, does better, at 0.60. Pairs that reacted in the laboratory were left out, though some are allowed here, such as Ti on MgO. The angle was not scored, and the height and the barrier are unchecked. Three pairs that were found later, on Y₂O₃ and BaTiO₃, were missed by 0.4 to 0.6 J/m², and leave those figures nearly as they are. Only 16 of the listed crystals were compared, so the rest are unchecked, as are films of Sb, Bi and compounds.", "properties": {"work of adhesion": {"bar": "missed, with an error in a change of 0.73 J/m² where at most 0.45 was allowed, and 73% of signs right where 80% were needed", "least_change_taken_as_resolved": "0.8 J/m²"}}, "failed": {"a work of adhesion's change between two substrates": "an error in a change of 0.68 J/m², against a bar of 0.45 and 0.60 for predicting no change"}}, "work_of_adhesion_J_per_m2": 0.18, "work_to_part_J_per_m2": 0.18, "work_to_part_before_sides_relax_J_per_m2": 0.2, "work_to_part_by_PET_MAD_J_per_m2": 0.2, "given_back_as_sides_relax_J_per_m2": {"film": 0.01, "ceramic": 0.01}, "contact_angle_degrees": 127, "metal_surface_energy_J_per_m2": 0.46, "ceramic_surface_energy_mean_of_both_faces_J_per_m2": 1.28, "first_layer_above_highest_ceramic_atom_angstrom": 2.7, "first_layer_to_nearest_ceramic_atom": {"Cd–F": {"least_angstrom": 2.98, "mean_angstrom": 3.41, "film_atoms": 8, "film_atoms_near_the_least": 3, "near_means_within_angstrom": 0.35}, "Cd–Al": {"least_angstrom": 4.37, "mean_angstrom": 4.58, "film_atoms": 8, "film_atoms_near_the_least": 6, "near_means_within_angstrom": 0.35}}, "in_the_top_angstrom_of_a_cell_of_the_bare_face": "2 F", "area_angstrom2": 60.0, "film_principal_strains": [0.0519, -0.0663], "angle_as_laid_between_film_shortest_in_plane_bond_and_face_shortest_repeat_degrees": 33.0, "k_mesh": [5, 2, 1], "electron_barrier_with_HSE06_edges_eV": 1.58, "ceramic_HSE06_gap_on_its_mesh_eV": 10.71, "barrier_range_over_the_middle_atoms_eV": 0.57, "barrier_definition": "The bulk's HSE06 conduction edge, lined up on the electrostatic potential at the slab's middle atoms, less the slab's r²SCAN+rVV10 Fermi level. The range is the span of those atoms' line-ups. That span is between single sites of a thin, relaxed slab, and isn't the mean's error. In 173 test designs the innermost atoms alone moved the mean by at most about 0.25 eV.", "bulk_HSE06_and_r2SCAN_edges_seconds_on_16_CPUs": 45, "crystals": ["AlF₃ is indexed in R-3c, with a = 4.802 Å, c = 12.491 Å, as DFT relaxed it. It started from the Crystallography Open Database's entry 1000467, which PET-MAD relaxed first."], "structure_relaxed_by_PET_MAD": {"cell_angstrom": [[-1.723, 4.482, 0.0], [-11.66, -4.482, 0.0], [0.0, 0.0, 31.354]], "elements": ["F", "F", "F", "Al", "Al", "F", "F", "F", "F", "F", "F", "Al", "Al", "F", "F", "F", "F", "F", "F", "Al", "Al", "F", "F", "F", "F", "F", "F", "Al", "Al", "F", "F", "F", "F", "F", "F", "Al", "Al", "F", "F", "F", "F", "F", "F", "Al", "Al", "F", "F", "F", "Cd", "Cd", "Cd", "Cd", "Cd", "Cd", "Cd", "Cd", "Cd", "Cd", "Cd", "Cd", "Cd", "Cd", "Cd", "Cd", "Cd", "Cd", "Cd", "Cd", "Cd", "Cd", "Cd", "Cd", "Cd", "Cd", "Cd", "Cd", "Cd", "Cd", "Cd", "Cd"], "positions_angstrom": [[-9.545, -3.097, 5.5], [-5.054, 2.615, 5.503], [-7.877, 0.176, 6.797], [-4.026, -1.445, 6.904], [-11.508, 0.614, 6.903], [-1.625, 1.316, 6.797], [-11.884, -1.04, 6.922], [-5.413, -0.468, 6.921], [-6.192, 1.727, 7.905], [-10.993, -3.19, 7.902], [-3.051, -0.632, 8.058], [-0.953, 2.166, 8.077], [-6.809, -0.006, 8.078], [-10.241, 0.665, 8.059], [-7.124, -1.751, 8.369], [-2.355, 3.25, 8.37], [-1.512, 0.986, 9.309], [-8.015, 0.495, 9.309], [-11.724, -1.414, 9.477], [-7.773, -2.988, 9.477], [-1.943, -0.747, 9.477], [-5.545, -0.08, 9.477], [-4.12, 2.014, 9.749], [-9.263, -2.014, 9.749], [-10.146, 0.209, 10.615], [-3.286, -0.227, 10.614], [-7.019, -2.133, 10.953], [-4.803, 0.742, 10.817], [-10.622, -1.525, 10.817], [-2.536, 3.609, 10.955], [-11.016, -3.259, 11.07], [-6.257, 1.768, 11.063], [-5.421, -0.465, 12.007], [-11.891, -1.041, 12.008], [-4.076, 1.62, 12.25], [-11.568, -4.44, 12.294], [-7.455, 2.273, 12.29], [-9.497, -1.687, 12.253], [-8.03, 0.52, 12.42], [-1.51, 0.957, 12.428], [-2.392, 3.256, 13.498], [-7.149, -1.783, 13.494], [-10.925, -3.648, 13.659], [-8.534, -0.811, 13.34], [-2.779, 1.609, 13.343], [-6.446, 2.117, 13.653], [-3.062, 0.729, 14.697], [-9.325, -0.345, 14.699], [-3.632, 3.843, 17.342], [-3.009, 6.661, 17.45], [-6.547, 2.694, 16.788], [-5.985, 5.505, 17.455], [-9.462, 1.594, 17.339], [-8.824, 4.394, 17.462], [-12.388, 0.485, 16.749], [-11.82, 3.252, 17.444], [-5.398, 4.062, 20.21], [-4.794, 6.876, 20.25], [-8.296, 2.951, 20.266], [-7.714, 5.758, 20.162], [-11.23, 1.823, 20.286], [-10.629, 4.631, 20.157], [-2.461, 5.196, 20.212], [-13.542, 3.521, 20.131], [-3.643, 3.867, 23.068], [-3.047, 6.668, 23.068], [-6.558, 2.747, 23.068], [-5.962, 5.548, 23.068], [-9.473, 1.626, 23.068], [-8.877, 4.428, 23.068], [-12.388, 0.506, 23.068], [-11.792, 3.307, 23.068], [-5.388, 4.054, 25.854], [-4.792, 6.855, 25.854], [-8.303, 2.934, 25.854], [-7.707, 5.735, 25.854], [-11.218, 1.813, 25.854], [-10.622, 4.614, 25.854], [-2.473, 5.174, 25.854], [-13.537, 3.494, 25.854]]}, "structure_relaxed_by_DFT": {"cell_angstrom": [[-1.723, 4.482, 0.0], [-11.66, -4.482, 0.0], [0.0, 0.0, 31.354]], "elements": ["F", "F", "F", "Al", "Al", "F", "F", "F", "F", "F", "F", "Al", "Al", "F", "F", "F", "F", "F", "F", "Al", "Al", "F", "F", "F", "F", "F", "F", "Al", "Al", "F", "F", "F", "F", "F", "F", "Al", "Al", "F", "F", "F", "F", "F", "F", "Al", "Al", "F", "F", "F", "Cd", "Cd", "Cd", "Cd", "Cd", "Cd", "Cd", "Cd", "Cd", "Cd", "Cd", "Cd", "Cd", "Cd", "Cd", "Cd", "Cd", "Cd", "Cd", "Cd", "Cd", "Cd", "Cd", "Cd", "Cd", "Cd", "Cd", "Cd", "Cd", "Cd", "Cd", "Cd"], "positions_angstrom": [[-9.545, -3.097, 5.5], [-5.054, 2.615, 5.503], [-7.877, 0.176, 6.797], [-4.026, -1.445, 6.904], [-11.508, 0.614, 6.903], [-1.625, 1.316, 6.797], [-11.884, -1.04, 6.922], [-5.413, -0.468, 6.921], [-6.192, 1.727, 7.905], [-10.993, -3.19, 7.902], [-3.051, -0.632, 8.058], [-0.953, 2.166, 8.077], [-6.809, -0.006, 8.078], [-10.241, 0.665, 8.059], [-7.124, -1.751, 8.369], [-2.355, 3.25, 8.37], [-1.512, 0.986, 9.309], [-8.015, 0.495, 9.309], [-11.724, -1.414, 9.477], [-7.773, -2.988, 9.477], [-1.943, -0.747, 9.477], [-5.545, -0.08, 9.477], [-4.12, 2.014, 9.749], [-9.263, -2.014, 9.749], [-10.156, 0.206, 10.578], [-3.296, -0.232, 10.578], [-7.008, -2.161, 10.924], [-4.805, 0.743, 10.842], [-10.623, -1.529, 10.842], [-2.544, 3.634, 10.924], [-11.038, -3.256, 11.041], [-6.271, 1.748, 11.038], [-5.428, -0.486, 11.978], [-11.908, -1.032, 11.979], [-4.038, 1.598, 12.238], [-11.585, -4.43, 12.301], [-7.463, 2.253, 12.299], [-9.481, -1.65, 12.238], [-8.06, 0.508, 12.457], [-1.536, 0.948, 12.457], [-2.385, 3.248, 13.464], [-7.148, -1.768, 13.464], [-10.904, -3.591, 13.584], [-8.556, -0.816, 13.414], [-2.793, 1.597, 13.414], [-6.393, 2.086, 13.579], [-3.129, 0.658, 14.697], [-9.434, -0.348, 14.699], [-3.642, 3.894, 17.417], [-3.041, 6.702, 17.479], [-6.565, 2.78, 17.21], [-5.977, 5.578, 17.5], [-9.481, 1.661, 17.426], [-8.874, 4.464, 17.487], [-12.393, 0.535, 17.161], [-11.812, 3.329, 17.497], [-5.392, 4.053, 20.228], [-4.79, 6.863, 20.245], [-8.295, 2.938, 20.237], [-7.709, 5.746, 20.218], [-11.224, 1.812, 20.257], [-10.624, 4.62, 20.214], [-2.463, 5.18, 20.218], [-13.541, 3.504, 20.205], [-3.632, 3.838, 22.944], [-3.036, 6.64, 22.944], [-6.547, 2.718, 22.944], [-5.951, 5.519, 22.944], [-9.462, 1.598, 22.944], [-8.866, 4.399, 22.944], [-12.377, 0.477, 22.944], [-11.781, 3.278, 22.944], [-5.377, 4.025, 25.73], [-4.781, 6.826, 25.73], [-8.292, 2.905, 25.73], [-7.696, 5.706, 25.73], [-11.207, 1.784, 25.73], [-10.61, 4.585, 25.73], [-2.462, 5.146, 25.73], [-13.525, 3.465, 25.73]]}, "run_times": ["search of a film's placings with PET-MAD (80 atoms): 34 s on 16 vCPUs (AMD EPYC).", "r²SCAN+rVV10 relaxation of a slab, 5 runs (32 to 80 atoms): 63 to 214 s each on 16 vCPUs (AMD EPYC, Intel Xeon).", "r²SCAN+rVV10 levels of a slab (80 atoms): 42 s on 16 vCPUs (AMD EPYC)."]}